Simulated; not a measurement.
{"formula": "GaGeAsSe", "space_group": "P3m1", "property": "Raman spectrum", "method": {"name": "harmonic modes at Γ, from force constants by displacements in r²SCAN+rVV10, and Born charges and Raman tensors by perturbation theory in r²SCAN, with Placzek's formula for a powder's areas at 532 nm and 300 K, off resonance", "program": "The DFT code, with our own scripts for the modes, their symmetries and their areas", "known_error": "In our tests on 40 insulators, half of 110 measured Raman lines were met within 1.4%, and nine in ten within 7%; the line of largest area was the one that is measured strongest in 8 of 10 crystals (whose spectra we took from memory), and no efficiency was set against a measured one."}, "notes": ["Strongest means of largest area. Widths aren't calculated, and a narrow line may stand taller.", "Only a few kinds of bond are examined in naming a mode's motion, so it may also stretch others.", "Polar modes are given at their transverse frequencies, with only the Raman area that is scattered within about 15 cm⁻¹ of those. Their longitudinal and oblique waves scatter at other frequencies, and are left out of the lines, the total and the shares.", "Stability away from Γ wasn't calculated."], "caution": "Some of these results are doubtful; see the notes after them.", "structure": {"cell": {"a": 3.777, "c": 7.911}, "sites": [["Ga", "1a", 0, 0, 0], ["Ge", "1a", 0, 0, 0.3064], ["As", "1b", "1/3", "2/3", 0.4479], ["Se", "1c", "2/3", "1/3", 0.857]], "relaxed_in": "r²SCAN+rVV10", "starting_structure": "a calculated one from the Alexandria database"}, "values": {"lines_allowed_by_symmetry": 6, "strongest_line_cm-1": 136, "strongest_line_percent_of_area": 56, "strongest_line_efficiency_1e-9_per_cm_per_sr": 9500, "total_efficiency_1e-9_per_cm_per_sr": 17000, "lines": [{"frequency_cm-1": 59, "symmetry": "E", "area_percent_of_strongest": 40, "kinetic_energy_and_motion": "Se 26%, As 26%, Ge 24%"}, {"frequency_cm-1": 136, "symmetry": "A1", "area_percent_of_strongest": 100, "kinetic_energy_and_motion": "Se 47%, As 36%"}, {"frequency_cm-1": 211, "symmetry": "E", "area_percent_of_strongest": 6, "kinetic_energy_and_motion": "Ga 52%, Se 47%"}, {"frequency_cm-1": 250, "symmetry": "A1", "area_percent_of_strongest": 2, "kinetic_energy_and_motion": "Ga 41%, As 23%, Se 22%"}, {"frequency_cm-1": 263, "symmetry": "E", "area_percent_of_strongest": 26, "kinetic_energy_and_motion": "Ge 51%, As 49%; stretches Ge–As"}, {"frequency_cm-1": 317, "symmetry": "A1", "area_percent_of_strongest": 5, "kinetic_energy_and_motion": "Ge 52%, Ga 29%; stretches Ga–Ge"}], "optical_modes_by_where_symmetry_allows_them": {"Raman and infrared": "3A1 + 3E"}, "mean_electronic_permittivity": 9.14}, "ground_state": {"method": "r²SCAN+rVV10", "program": "dft", "energy_above_hull_meV_per_atom": 29, "magnetic_order": "none"}, "notes_on_the_results": {"notes": ["In the vibration at 136 cm⁻¹, with the largest move of an atom taken as 0.1 Å, the first-order changes of length include +0.09 Å for Ga–Ge (2.42 Å long), +0.02 Å for Ge–As (2.45 Å long) and +0.03 Å for Ga–Se (2.46 Å long).", "With a least direct gap of only 0.81 eV in r²SCAN+rVV10, the Raman strengths are rough, and in our test a gap of 1.2 eV gave ZnO the wrong strongest line. They grow fast as a gap narrows, so any error in the gap shows in them, and a laser of 2.33 eV that is near the real gap, or above it, gives other strengths, by resonance.", "The remaining notes are on the crystal's structure and ground state.", "At its size, the gap in r²SCAN+rVV10 is typically 20 to 40% too narrow, by our tests, and can be under half the real one."]}, "run_times": {"this_property": ["r²SCAN+rVV10 finite-difference Γ-point phonons with their ground state (4 atoms, 243 k-points): 14 s on 16 vCPUs (AMD EPYC).", "r²SCAN DFPT permittivity and Born charges with their ground state (4 atoms, 243 k-points, 576-point k-mesh for the density and further k-points of its own for the field's response): 51 s on 4 vCPUs (AMD EPYC).", "r²SCAN DFPT Raman tensors and χ⁽²⁾ with their ground state (4 atoms, 108 k-points, 726-point k-mesh for the density and further k-points of its own for the field's response): 3.9 min on 16 vCPUs (Intel Xeon).", "Together these used 69 vCPU-minutes."]}}